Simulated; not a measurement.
{"formula": "PtSi3As2", "space_group": "P1", "property": "point defect", "of": {"defect": "C on As's site", "site": ["As", "1a", 0.9402, 0.5613, 0.5942]}, "method": {"name": "HSE06 supercell at one k-point, with the atoms held where r²SCAN left them after a search in PBEsol, and corrected for its size", "program": "VASP 6.6.1, with our DFT code for the band gap and the permittivities, and pydefect 0.10.1 for the correction"}, "notes": ["This method can miss carriers that trap themselves on low-spin Co in its oxides, so it may miss one on Pt here, and a shallow level may in truth be deep.", "Only the nearest neighbours are listed, so longer bonds may be left out.", "A shallow level's depth isn't the hybrid's own, since the model takes its mass and permittivity from the study in r²SCAN."], "caution": "Some of these results are doubtful; see the notes after them.", "values": {"host_band_gap_eV": 0.76, "stable_charges": [0, -1], "transition_levels": [{"charges": "0/-1", "above_valence_band_eV": 0.0, "below_conduction_band_eV": 0.76, "kind": "shallow acceptor"}]}, "structure": {"cell": {"a": 4.981, "b": 5.672, "c": 8.334, "alpha": 91.86, "beta": 93.25, "gamma": 108.06}, "sites": [["Pt", "1a", 0, 0, 0], ["Pt", "1a", 0.1417, 0.277, 0.428], ["Si", "1a", 0.1945, 0.7468, 0.8361], ["Si", "1a", 0.3239, 0.0518, 0.2341], ["Si", "1a", 0.4845, 0.312, 0.6563], ["Si", "1a", 0.7251, 0.6182, 0.102], ["Si", "1a", 0.8125, 0.2491, 0.1872], ["Si", "1a", 0.8188, 0.9044, 0.5021], ["As", "1a", 0.3373, 0.4081, 0.9124], ["As", "1a", 0.4394, 0.6853, 0.3144], ["As", "1a", 0.6402, 0.9866, 0.7515], ["As", "1a", 0.9402, 0.5613, 0.5942]], "relaxed_in": "r²SCAN", "starting_structure": "a calculated one from the Alexandria database"}, "ground_state": {"method": "r²SCAN", "program": "our DFT code", "energy_above_hull_meV_per_atom": 0, "magnetic_order": "none"}, "notes_on_the_results": {"notes": ["Charges from +1 to −1 were calculated, in a supercell of 48 atoms whose images lie 10.0 Å apart. There, at one mean-value k-point, away from Γ, VASP relaxed twelve defect structures with PBEsol, and then, with r²SCAN, the best at each charge that the defect held. A relaxation stops, often at its first step in the second functional, once it is predicted to gain under 4 meV more in the first or 8 meV in the second, and that gain is counted. One that runs out of steps may have up to 50 meV left. The size correction (after Kumagai and Oba) uses a static permittivity of 19 to 22 by axis. Of three sites it is on the one that is lowest at a charge of −1, by 0.27 and 0.80 eV in PBEsol. Its other charges were started only there, and on another site its levels may differ. Of the four sites that As has, only three were calculated.", "VASP then ran HSE06 on two of the defect's structures and on the perfect cell, with the atoms held. Those are the states that were stable in r²SCAN or might become so, and the hybrid hasn't tested any other charge. The valence-band top is the perfect cell's highest level, moved by r²SCAN's step from its k-point to the true top, and the gap of 0.8 eV is HSE06's by our DFT code. These values leave out spin–orbit coupling, which hardly changes the ground state's gap.", "As the Fermi level rises through the gap, the defect's charge goes from 0 to −1. (0/−1) is shallow: no deeper state of its hole was found, and a hydrogen-like model with a calculated band mass of 0.31 free-electron masses binds it by under 0.01 eV. No positive state was found to be stable in the gap.", "Counting from the valence-band top, the study from r²SCAN's energies, in the same gap, has (0/−1) shallow, under 0.01 eV from the valence-band top by a hydrogen-like model.", "At a charge of −1, it has 3 Si at 1.91 Å and 1 Pt at 2.70 Å, where As had 3 Si at 2.36 Å and 1 Pt at 2.56 Å.", "In HSE06 some of the charge is in a band at a charge of 0, so that state is left out.", "These further numbers aren't settled. A state at a charge of 0 isn't counted, since some of the charge is in a band. If it is counted, then by HSE06's own states, at 0 and −1, (0/−1) lies 0.01 eV inside the valence band. The energy of so spread a hole depends on the cell. At its one k-point, the perfect crystal's highest filled level lies 0.40 eV below the valence-band top, and the hole gains up to 0.15 eV by exchange with itself.", "The remaining notes are on the crystal's structure and ground state.", "At its size, the gap in r²SCAN is typically 20 to 40% too narrow, by our tests, and can be under half the real one."], "on_the_method": {"known_error": "Only two deep acceptors' levels were checked, which were 0.06 and 0.13 eV deeper than measured."}}, "run_times": {"this_property": ["Our DFT code, r²SCAN single point (12 atoms, 48 k-points): 9 s on 4 vCPUs (AMD EPYC).", "Our DFT code, HSE06 single point with band energies (12 atoms, 80 k-points, bands at 9 k-points): 7.0 min on 16 vCPUs (Intel Xeon).", "Our DFT code, r²SCAN single point with band energies (12 atoms, 90 k-points, bands at 4 k-points): 41 s on 4 vCPUs (Intel Xeon).", "Our DFT code, r²SCAN DFPT Γ-point phonons, permittivity and Born charges with their ground state (12 atoms, 120 k-points, further k-points of its own for the field's response): 4.0 min on 16 vCPUs (AMD EPYC).", "pydefect, finite-size charge corrections, 12 runs: 2 to 3 s each on 4 vCPUs (AMD EPYC), summing to 25 s.", "Its runs, timed or not, include those on the perfect crystal, and the semilocal search for the defect's structures."]}}